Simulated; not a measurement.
{"formula": "CdGa4P4S", "space_group": "R3m", "property": "self-trapping of a carrier as a small polaron", "of": {"carrier": "electron"}, "method": {"name": "r²SCAN supercell at one k-point, searched from several distortions in PBEsol, with the carrier's self-interaction avoided by taking its energy from an orbital of the distorted, neutral cell and its forces from a run with a twentieth of it", "program": "VASP 6.6.1, with our DFT code for the permittivities", "known_error": "In 34 cases in oxides and halides, of which only three were free holes, it agreed with measurement on whether a carrier traps itself."}, "notes": ["A starting distortion around a single atom was calculated for Ga, and for no other element. A lower state may have been missed, since the starting structures covered three of the four sites of Ga.", "Only a few of the crystal's bonds and sites were distorted, so a trap elsewhere isn't ruled out.", "The remaining notes are on the crystal's structure and ground state.", "The gap in r²SCAN is typically 20 to 30% too narrow, by our tests."], "values": {"trapping_energy_eV": 0.0}, "structure": {"cell": {"a": 3.885, "c": 48.454}, "sites": [["Cd", "3a", 0, 0, 0], ["Ga", "3a", 0, 0, 0.1969], ["Ga", "3a", 0, 0, 0.4007], ["Ga", "3a", 0, 0, 0.5947], ["Ga", "3a", 0, 0, 0.7988], ["P", "3a", 0, 0, 0.0516], ["P", "3a", 0, 0, 0.2459], ["P", "3a", 0, 0, 0.4497], ["P", "3a", 0, 0, 0.8478], ["S", "3a", 0, 0, 0.6421]], "relaxed_in": "r²SCAN", "starting_structure": "a calculated one, made by putting other elements into a structure from the Materials Project or the Crystallography Open Database and relaxing it with the learned potential PET-OMat"}, "ground_state": {"method": "r²SCAN", "program": "our DFT code", "energy_above_hull_meV_per_atom": 21, "magnetic_order": "none"}, "notes_on_the_results": {"notes": ["The supercell has 70 atoms, and its images lie 10.3 Å apart. In that cell, at one mean-value k-point, away from Γ, VASP relaxed four starting distortions with PBEsol, in which none bound the electron, and then the likeliest of them with r²SCAN. In r²SCAN, at that k-point, the undistorted cell's lowest empty orbital is 66% on Ga, 22% on P, 6% on S and 6% on Cd, counting only what lies within spheres about the atoms, which would miss much of it if it is s-like.", "No self-trapped electron was found. From the likeliest starting structure it spread too far to count as localised in both functionals, even when the forces that it exerts on the atoms were artificially increased. So the trapping energy is given as 0. A large polaron, wider than the cell, isn't ruled out."]}, "run_times": {"this_property": ["Our DFT code, r²SCAN single point (10 atoms, 49 k-points): 6 s on 4 vCPUs (Intel Xeon Platinum 8375C).", "Our DFT code, r²SCAN DFPT Γ-point phonons, permittivity and Born charges with their ground state (10 atoms, 100 k-points, 675-point k-mesh for the density and further k-points of its own for the field's response): 76 s on 16 vCPUs (Intel Xeon).", "pydefect, finite-size charge corrections: 4 s on 4 vCPUs (AMD EPYC)."]}}